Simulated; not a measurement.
{"formula": "FeCoGaSi", "space_group": "F-43m", "property": "optical response and colour of a metal", "method": {"name": "r²SCAN", "program": "dft", "known_error": "In our tests on 21 metals, its reflectance near 633 nm missed the measured one by 4 percentage points in the median, but by 19 to 28 in copper, TiN and AuAl₂, and in an earlier test by 38 in VN."}, "notes": ["The spectrum is that of independent particles, without local fields or spin–orbit coupling. The free electrons' damping isn't calculated, but taken as 0.1 eV. The transitions between bands are smeared by 0.1 eV, and their lifetimes, which would smooth peaks and dips, are left out.", "A reflectance is a flat surface's at normal incidence, and the colour is that of its mirror reflection in daylight. They and ε are means over polarisations. The film is free-standing and has that mean ε, and the sunlight is AM1.5G. The sphere is far smaller than the wavelength, and a value for a range is a mean over photon energy.", "These are the figures of the magnetic order that is given, and can change much with that order. The plasma energy and colour can be far off if the moments are false. Its magnetic order, with its orbitals, has less symmetry than the structure, and so adds to any difference between polarisations. Domains, or warmth, would average that part out.", "The lowest plasmon is taken as the first energy at which ε₁ rises through zero with an ε₂ under 2, or under 5 if that zero is sharp. The strongest peak of energy loss can lie far higher. Over 8 eV ε₁ often grazes zero, so the plasmon can be many eV wide, and another zero could have counted. Its energy hasn't been tested against measurement.", "The remaining notes are on the crystal's structure and ground state.", "r²SCAN puts the magnetic metals Cr, Fe and Co too low in energy beside many of their compounds, so one that has been made can seem unstable, most of all where that element is among its competing phases.", "r²SCAN can give a metal moments that are too large, or that the real one lacks, and can choose the wrong order."], "caution": "The crystal's structure or ground state is in some doubt; see the notes after the results.", "values": {"unscreened_plasma_energy_of_free_electrons_eV": 3.76, "lowest_plasmon_eV": 20.99, "interband_onset_eV": null, "reflectance_percent": {"450 nm": 44, "550 nm": 50, "633 nm": 52, "650 nm": 52}, "permittivity_at_633_nm": {"ε1": 1.9, "ε2": 20}, "interband_ε2": {"0.5 eV": 24, "0.75 eV": 22, "1 eV": 24, "1.25 eV": 25, "1.5 eV": 26, "2 eV": 19, "3 eV": 9.8, "5 eV": 7.5}, "colour_CIELAB": {"L*": 76, "a*": 1, "b*": 7, "C*": 7}, "sunlight_absorbed_by_an_opaque_piece_percent": 49, "daylight_through_a_10_nm_film_percent": 27, "width_of_hyperbolic_range_eV": null, "absorption_of_a_small_sphere_in_water_um2_per_um3": {"400 to 700 nm": 17, "700 to 1350 nm": 4.8}, "mean_interband_ε2_from_800_to_2500_nm": 24}, "structure": {"cell": {"a": 5.605}, "sites": [["Fe", "4a", 0, 0, 0], ["Co", "4b", 0.5, 0.5, 0.5], ["Ga", "4c", 0.25, 0.25, 0.25], ["Si", "4d", 0.75, 0.75, 0.75]], "relaxed_in": "r²SCAN", "starting_structure": "a calculated one from the Alexandria database"}, "ground_state": {"method": "r²SCAN", "program": "dft", "energy_above_hull_meV_per_atom": 139, "magnetic_order": "antiferromagnetic"}, "notes_on_the_results": {"notes": ["The free electrons' plasma energy is 3.76 eV (3.9 along c, 3.7 along b and 3.7 along a). The mean ε₁ first rises through zero at 0.70 eV, but with an ε₂ of 27 that is too damped to count as a plasmon. The lowest zero that is sharp, or has little loss, is the plasmon at 20.99 eV.", "Up to 8 eV, the mean ε₂ of the transitions between bands has local peaks of 26 at 1.5 eV, 14 at 5.8 eV and 26 at 7.2 eV. It is already over 1 at 0.3 eV, the lowest energy that is looked at, so no onset is given. A clear window, in which it stays under 1 just above the plasmon, is looked for only where the plasmon lies under 5 eV.", "At 633 nm, by axis, ε is −1.1 + 20i along c, 3.5 + 20i along b and 3.5 + 20i along a. Depending on the polarisation, the reflectance runs from 51 to 55%, a contrast of 4 points.", "Between 0.5 and 5 eV, a small sphere of it in water absorbs with its most prominent peak at 3.25 eV, where its cross-section for each volume is 29 μm² per μm³ and ε is 1.8 + 8.2i for the polarisation that absorbs most. The sphere's plasmon needs ε₁ near −3.5 and a small ε₂.", "From 2.41 eV to 2.97 eV, ε₁ is negative for one polarisation and positive for another, and that is the widest of several such stretches. But to count as hyperbolic it has to be larger in size than ε₂ in both, and no such range is 0.05 eV wide. Within that stretch it comes nearest at 2.76 eV, where ε is −1.5 + 12i along c and 2.3 + 12i along b.", "The order of its spins splits polarisations that the structure makes alike, so its contrast between polarisations and any hyperbolic range may owe something to that order, and aren't given as values.", "The remaining notes are on the crystal's structure and ground state.", "In its magnetic order, a distortion strains the crystal by up to 1.6%, which is averaged out in the structure that is given."]}, "run_times": {"this_property": ["r²SCAN single point with independent-particle optics (8 atoms, 972 k-points, 50 empty bands, k·p interpolation between the k-points, spin-polarised): 27 min on 4 vCPUs (Intel Xeon)."]}}